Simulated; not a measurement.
{"formula": "La2ZnVO6", "space_group": "P2_1/c", "property": "Bader charges", "method": {"name": "r²SCAN+U (U = 1 eV on V), with Bader's analysis of the density", "program": "our DFT code", "known_error": "In our tests on over 100 crystals, our DFT code's and VASP's mean charges of an element differed by 0.01 e in the median, and by about 0.3 e at most, in perchlorates, where our DFT code's match a calculation with all the electrons."}, "notes": ["A Bader charge is not an oxidation state: in a salt it's usually smaller, and in an alloy it also counts how the atoms share the space.", "Our own script averages the atoms' charges, and gives any maximum of the density on a bond between two like atoms of a non-metal or metalloid to those atoms.", "The remaining notes are on the crystal's structure and ground state.", "r²SCAN+U can choose the wrong magnetic order, or give one to a crystal that really has none.", "A U can give moments to a compound with one d electron that really has none, as it does the metal SrVO₃, and VO₂, whose ions really pair."], "structure": {"cell": {"a": 5.573, "b": 5.636, "c": 9.528, "beta": 125.62}, "sites": [["La", "4e", 0.2385, 0.0376, 0.7495], ["Zn", "2a", 0, 0, 0], ["V", "2d", 0.5, 0, 0.5], ["O", "4e", 0.1792, 0.2063, 0.4587], ["O", "4e", 0.2502, 0.7199, 0.4561], ["O", "4e", 0.342, 0.015, 0.2651]], "relaxed_in": "r²SCAN+U (U = 1 eV on V)", "starting_structure": "a calculated one from the Alexandria database"}, "values": {"mean_charges_e": {"La": 2.16, "Zn": 1.37, "V": 2.19, "O": -1.31}, "mean_basin_volumes_Å3": {"La": 17.4, "Zn": 8.3, "V": 6.7, "O": 12.0}}, "ground_state": {"method": "r²SCAN+U", "program": "our DFT code", "energy_above_hull_meV_per_atom": 1, "magnetic_order": "antiferromagnetic"}, "run_times": {"this_property": ["Our DFT code, r²SCAN+U single point with Bader charges (40 atoms, 96 k-points, spin-polarised): 1.9 min on 16 vCPUs (AMD EPYC)."]}}